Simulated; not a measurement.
{"material": "amorphous SiO₂/largely crystalline HfO₂ with an oxide layer of 75% P and 25% Ta", "family": "dipole layers between amorphous silica and largely crystalline hafnia", "design": {"dopant": "Ta", "codopant": "P", "share": 75}, "added_cations_1e14_per_cm2": {"P": 5.44, "Ta": 1.81}, "method": "Learned potentials made this structure. NEP89 quenched the two films, and PET-MAD relaxed them, and then, with every mass set to 25 u, melted the middle of the stack at 5000 K, held it at 3200 K for 4.5 ps, cooled it to 1400 K in 9 ps and then to 100 K, and relaxed it. r²SCAN at 500 eV (PAW, Γ point, dipole correction) then relaxed it for up to 12 steps, towards 0.12 eV/Å. Atoms tagged 0 stayed where the potentials put them, and those tagged 2 moved as one body. The undoped stacks' and crystalline oxides' values were calculated beforehand in the DFT code, with the same PAW files. A threshold shift is the vacuum step of a blank, which is the same stack with a layer of HfO₂, less this stack's. In trials with P alone, no chain of bonds joined the silica to the hafnia in 3 of 16 cells. The shift of such a cell is that of two separate faces with the oxide between them, and not of a bonded gate stack.", "check_against_measurements": "This method missed its check: for six elements, differences between mean shifts were 0.32 V off, where 0.25 was allowed and predicting no change gives 0.44. That supports a large change's direction, and not its size. The other quantities are unchecked.", "limits": "There is no silicon channel, gate metal or fixed charge, and the layer was put at the interface by hand. The potentials have no explicit long-range electrostatics. PET-MAD's energies favour large dipoles more than r²SCAN's do, so it probably exaggerates differences between layers. The slab's free faces can set its gap. The melt's height is fixed by an assumed volume for each oxide, which the added thickness mostly repeats.", "note": "This is one small glass. Its step scatters from glass to glass by 0.6 to 1.2 V, depending on the layer, so only the mean of many is a prediction. A state's shares are as the DFT code divides it among the atoms, and another division would give other shares.", "zero_of_the_shifts": "The blank only adds HfO₂ to HfO₂, which should shift nothing, yet its vacuum step lies 0.26 ± 0.05 V from that of the stack with no layer, for an unknown cause. So the zero of these shifts is unsure by about that much, and those from the blank were mostly more negative than the measured ones.", "r2SCAN": {"vacuum_step_hafnia_less_silica_eV": -1.342, "slab_gap_eV": 2.893, "highest_filled_state_shares": {"O": 0.96, "Si": 0.0, "Hf": 0.04, "P": 0.0, "Ta": 0.0}, "lowest_empty_state_shares": {"O": 0.33, "Si": 0.0, "Hf": 0.01, "P": 0.03, "Ta": 0.63}, "threshold_shift_V": 0.574, "largest_force_left_eV_per_angstrom": 0.087, "dopants": {"P": {"effective_coordination_number": 3.93, "oxygen_bond_angstrom": 1.535, "share_of_its_oxygens_on_Si": 0.09, "share_of_its_oxygens_on_Hf": 0.74}, "Ta": {"effective_coordination_number": 4.52, "oxygen_bond_angstrom": 1.922, "share_of_its_oxygens_on_Si": 0.18, "share_of_its_oxygens_on_Hf": 0.64}}, "Si_O_Si_bridges": 45, "oxygens_on_one_Si": 6, "O_O_bonds": 0}, "structure_from_the_learned_potentials": {"cell_angstrom": [10.5, 10.5, 30.0], "elements": "O Si Si O O Si Si O O Si O O O O O O Si Si O O O O O Si O O O O O Si O O Si Si Si O O O O O Si O Si O O Si O Si O O O O O O Si Si Si O Si O Si O O O O O Si Si Si O O O O O Hf O O O O O Hf O Hf O Hf O O O O Hf O O O O O Hf O Hf Hf O Hf O O Hf Hf O O O O Hf O O Hf O O Hf Hf O Hf Hf O Hf Hf O O O Hf O O O O Hf O Hf O O Hf Hf O O O O O O O O O P Ta P O Ta O O O O O O O O P O P O P P O O O O O O", "tags": "1000100101101101111100110000111110100111001011001001100111001011001001112222122121212212112222211222212112121122122112121111112121122112221111111111111111111111111111111111", "positions_angstrom": [[8.1, 1.287, 10.117], [0.858, 0.258, 6.467], [0.683, 7.931, 6.119], [0.767, 7.976, 7.75], [6.772, 2.47, 13.902], [5.648, 7.048, 6.374], [1.409, 3.101, 6.532], [4.769, 6.045, 12.245], [6.904, 7.275, 5.322], [2.824, 0.825, 11.325], [0.232, 8.936, 12.69], [8.52, 2.298, 7.995], [3.849, 2.037, 11.795], [6.245, 0.486, 11.676], [2.857, 6.079, 7.839], [2.118, 0.19, 12.623], [3.972, 5.355, 13.44], [5.098, 1.402, 10.896], [9.499, 7.148, 11.064], [2.28, 8.499, 9.453], [10.346, 3.455, 6.274], [1.143, 9.414, 5.585], [10.404, 7.79, 15.949], [9.798, 8.692, 11.387], [4.306, 6.373, 5.718], [8.108, 4.556, 6.773], [7.948, 8.412, 7.406], [8.141, 2.042, 5.522], [8.302, 9.427, 11.55], [7.291, 2.373, 9.126], [8.444, 4.691, 11.149], [10.242, 2.992, 10.207], [5.375, 7.183, 11.264], [8.178, 8.204, 5.786], [7.354, 10.44, 10.627], [1.36, 10.481, 7.99], [1.685, 6.778, 5.591], [4.019, 0.135, 10.465], [6.698, 9.519, 9.44], [2.622, 8.644, 14.109], [8.206, 0.493, 6.075], [6.148, 6.028, 7.522], [9.641, 3.714, 11.543], [6.993, 0.261, 7.17], [1.638, 1.263, 10.309], [1.403, 9.655, 13.637], [1.627, 2.932, 8.119], [8.802, 3.104, 6.598], [10.322, 9.392, 10.004], [5.395, 8.51, 7.103], [6.852, 3.969, 9.024], [0.308, 4.677, 12.064], [4.404, 7.158, 9.938], [9.749, 0.4, 6.589], [2.838, 5.842, 6.245], [1.285, 2.713, 9.699], [8.315, 6.179, 10.527], [6.833, 6.72, 10.752], [6.639, 9.308, 7.839], [1.596, 1.596, 5.899], [1.788, 4.956, 11.466], [2.412, 4.269, 5.959], [5.633, 8.459, 12.224], [5.763, 1.79, 9.424], [9.667, 7.594, 5.596], [8.064, 9.692, 5.08], [2.886, 6.979, 9.341], [0.899, 9.18, 8.84], [7.376, 5.182, 8.09], [8.473, 6.034, 8.918], [9.381, 1.466, 18.01], [2.225, 3.758, 10.487], [4.596, 6.567, 23.108], [4.266, 8.316, 24.919], [3.117, 10.067, 24.493], [7.075, 4.817, 24.873], [8.271, 5.213, 20.525], [9.519, 8.32, 24.916], [7.117, 10.07, 22.913], [9.546, 3.978, 17.467], [0.454, 1.317, 23.387], [2.882, 8.827, 19.915], [5.71, 4.816, 23.395], [6.915, 4.49, 16.208], [3.12, 3.066, 24.491], [1.822, 4.822, 24.869], [6.597, 1.21, 16.436], [7.123, 6.561, 22.911], [4.849, 10.15, 15.343], [7.386, 6.078, 14.908], [4.593, 3.067, 23.1], [4.592, 10.07, 23.109], [9.845, 6.57, 23.103], [1.821, 1.317, 24.859], [9.518, 4.822, 24.92], [5.099, 1.583, 19.469], [4.765, 3.931, 13.765], [8.373, 6.567, 24.496], [5.708, 1.319, 23.398], [9.516, 1.313, 24.915], [8.372, 3.068, 24.501], [5.459, 6.91, 19.145], [1.868, 3.071, 22.907], [1.734, 3.078, 20.777], [9.923, 6.5, 20.566], [7.124, 3.067, 22.915], [3.52, 2.519, 20.158], [9.844, 3.071, 23.111], [8.948, 2.237, 20.329], [7.111, 9.692, 20.82], [9.838, 10.067, 23.098], [7.077, 8.317, 24.865], [7.133, 8.998, 13.508], [1.868, 10.064, 22.906], [1.872, 6.566, 22.907], [7.312, 3.379, 20.826], [7.661, 2.917, 16.953], [4.262, 1.321, 24.919], [6.609, 6.531, 20.691], [3.12, 6.566, 24.494], [0.569, 4.848, 21.208], [0.386, 0.404, 16.886], [4.469, 8.545, 18.791], [0.902, 2.378, 16.586], [6.597, 2.965, 18.879], [3.58, 8.122, 16.937], [0.459, 4.821, 23.392], [4.454, 0.915, 17.59], [1.825, 8.319, 24.863], [8.106, 7.369, 13.503], [5.799, 8.272, 21.367], [8.372, 10.066, 24.495], [7.074, 1.321, 24.874], [1.291, 9.859, 20.418], [7.504, 0.455, 19.22], [4.265, 4.813, 24.914], [0.458, 8.32, 23.388], [5.706, 8.318, 23.395], [1.079, 3.378, 18.874], [6.182, 1.555, 21.231], [5.837, 4.724, 21.267], [1.02, 1.317, 21.198], [5.287, 10.11, 19.867], [1.354, 10.478, 18.466], [5.921, 9.415, 17.428], [8.187, 0.483, 13.547], [1.182, 4.865, 16.834], [6.123, 3.637, 13.046], [4.098, 8.145, 15.2], [9.01, 8.512, 16.353], [1.996, 6.238, 10.508], [10.127, 6.045, 16.741], [8.232, 7.22, 16.775], [5.993, 7.759, 14.885], [9.087, 2.695, 12.746], [0.391, 8.203, 21.189], [2.535, 5.001, 12.887], [8.17, 7.917, 20.505], [9.461, 9.466, 17.43], [10.157, 6.467, 18.619], [5.48, 0.17, 16.677], [8.809, 2.288, 15.246], [8.933, 0.996, 19.415], [8.277, 9.271, 15.299], [0.574, 3.56, 17.466], [8.282, 1.93, 13.862], [6.983, 4.861, 13.351], [0.846, 10.32, 15.011], [3.864, 6.273, 14.76], [6.048, 3.171, 11.634], [9.257, 5.407, 15.249], [9.64, 10.339, 20.101]]}, "structure_after_r2SCAN": {"cell_angstrom": [10.5, 10.5, 30.0], "elements": "O Si Si O O Si Si O O Si O O O O O O Si Si O O O O O Si O O O O O Si O O Si Si Si O O O O O Si O Si O O Si O Si O O O O O O Si Si Si O Si O Si O O O O O Si Si Si O O O O O Hf O O O O O Hf O Hf O Hf O O O O Hf O O O O O Hf O Hf Hf O Hf O O Hf Hf O O O O Hf O O Hf O O Hf Hf O Hf Hf O Hf Hf O O O Hf O O O O Hf O Hf O O Hf Hf O O O O O O O O O P Ta P O Ta O O O O O O O O P O P O P P O O O O O O", "tags": "1000100101101101111100110000111110100111001011001001100111001011001001112222122121212212112222211222212112121122122112121111112121122112221111111111111111111111111111111111", "positions_angstrom": [[8.113, 1.286, 10.124], [0.858, 0.258, 6.467], [0.683, 7.931, 6.119], [0.767, 7.976, 7.75], [6.963, 2.446, 13.842], [5.648, 7.048, 6.374], [1.409, 3.101, 6.532], [4.773, 5.77, 12.001], [6.904, 7.275, 5.322], [2.864, 0.8, 11.18], [0.303, 8.847, 12.569], [8.52, 2.298, 7.995], [3.882, 1.998, 11.694], [6.228, 0.364, 11.629], [2.857, 6.079, 7.839], [2.214, 0.087, 12.443], [4.057, 5.164, 13.298], [5.137, 1.352, 10.826], [9.564, 7.126, 10.945], [2.259, 8.493, 9.48], [10.346, 3.455, 6.274], [1.143, 9.414, 5.585], [10.696, 7.753, 15.557], [9.812, 8.659, 11.316], [4.306, 6.373, 5.718], [8.108, 4.556, 6.773], [7.948, 8.412, 7.406], [8.141, 2.042, 5.522], [8.302, 9.357, 11.484], [7.308, 2.374, 9.12], [8.44, 4.725, 11.093], [10.248, 3.063, 10.098], [5.343, 7.109, 11.273], [8.178, 8.204, 5.786], [7.388, 10.417, 10.591], [1.36, 10.481, 7.99], [1.685, 6.778, 5.591], [4.049, 0.13, 10.307], [6.711, 9.496, 9.432], [2.775, 8.49, 13.804], [8.206, 0.493, 6.075], [6.148, 6.028, 7.522], [9.667, 3.774, 11.433], [6.993, 0.261, 7.17], [1.619, 1.27, 10.265], [1.553, 9.507, 13.419], [1.627, 2.932, 8.119], [8.802, 3.104, 6.598], [10.3, 9.431, 9.967], [5.395, 8.51, 7.103], [6.852, 3.969, 9.024], [0.318, 4.727, 11.994], [4.424, 7.217, 9.921], [9.749, 0.4, 6.589], [2.838, 5.842, 6.245], [1.29, 2.726, 9.673], [8.309, 6.22, 10.494], [6.857, 6.829, 10.779], [6.639, 9.308, 7.839], [1.596, 1.596, 5.899], [1.824, 4.939, 11.451], [2.412, 4.269, 5.959], [5.445, 8.248, 12.463], [5.8, 1.755, 9.365], [9.667, 7.594, 5.596], [8.064, 9.692, 5.08], [2.905, 6.988, 9.332], [0.899, 9.18, 8.84], [7.376, 5.182, 8.09], [8.45, 6.065, 8.891], [9.715, 1.425, 17.679], [2.246, 3.735, 10.481], [4.932, 6.513, 22.65], [4.601, 8.263, 24.461], [3.453, 10.013, 24.035], [7.41, 4.763, 24.415], [8.597, 5.149, 20.061], [9.854, 8.266, 24.458], [7.453, 10.017, 22.455], [9.932, 3.92, 17.059], [0.789, 1.264, 22.929], [3.243, 8.796, 19.542], [6.046, 4.763, 22.936], [7.25, 4.434, 15.995], [3.456, 3.013, 24.033], [2.158, 4.769, 24.411], [6.975, 1.139, 16.168], [7.459, 6.507, 22.453], [5.467, 10.018, 14.862], [7.642, 6.014, 14.714], [4.929, 3.013, 22.642], [4.927, 10.016, 22.65], [10.18, 6.517, 22.645], [2.157, 1.264, 24.401], [9.854, 4.769, 24.462], [5.441, 1.485, 19.021], [4.853, 3.755, 13.662], [8.709, 6.514, 24.038], [6.044, 1.266, 22.94], [9.852, 1.259, 24.457], [8.707, 3.014, 24.043], [5.766, 6.864, 18.678], [2.204, 3.017, 22.449], [2.084, 3.015, 20.33], [10.269, 6.405, 20.11], [7.459, 3.014, 22.457], [3.841, 2.379, 19.704], [10.18, 3.018, 22.653], [9.286, 2.235, 19.957], [7.526, 9.582, 20.363], [10.173, 10.014, 22.64], [7.412, 8.263, 24.407], [7.222, 8.98, 13.476], [2.204, 10.011, 22.448], [2.208, 6.513, 22.448], [7.605, 3.337, 20.404], [8.024, 2.864, 16.686], [4.598, 1.268, 24.461], [6.934, 6.472, 20.208], [3.456, 6.512, 24.036], [0.904, 4.785, 20.759], [0.684, 0.344, 16.608], [4.8, 8.521, 18.366], [1.247, 2.284, 16.178], [6.896, 2.922, 18.486], [3.884, 8.225, 16.497], [0.794, 4.768, 22.934], [4.772, 0.684, 17.13], [2.16, 8.266, 24.405], [8.228, 7.363, 13.3], [6.173, 8.206, 20.916], [8.707, 10.013, 24.037], [7.41, 1.268, 24.416], [1.652, 9.79, 20.068], [7.815, 0.476, 18.852], [4.6, 4.759, 24.456], [0.793, 8.267, 22.93], [6.042, 8.265, 22.937], [1.489, 3.36, 18.418], [6.435, 1.566, 20.796], [6.149, 4.692, 20.817], [1.33, 1.28, 20.755], [5.665, 10.03, 19.451], [1.696, 10.454, 18.149], [6.363, 9.302, 17.061], [8.303, 0.442, 13.348], [1.559, 4.776, 16.328], [6.23, 3.535, 12.96], [4.376, 8.035, 14.763], [9.329, 8.433, 16.084], [2.07, 6.228, 10.523], [10.525, 5.979, 16.292], [8.598, 7.117, 16.496], [6.27, 7.563, 14.861], [9.166, 2.665, 12.548], [0.719, 8.13, 20.739], [2.554, 4.879, 12.888], [8.523, 7.828, 20.009], [9.809, 9.345, 17.184], [10.595, 6.363, 18.182], [5.914, 0.036, 16.293], [9.127, 2.198, 14.997], [9.25, 0.978, 19.083], [8.536, 9.228, 15.099], [0.954, 3.499, 17.02], [8.454, 1.874, 13.68], [7.004, 4.82, 13.204], [1.057, 10.2, 14.783], [4.085, 6.16, 14.56], [6.15, 3.01, 11.57], [9.562, 5.349, 14.859], [9.894, 10.297, 19.79]]}, "run_times": ["melt and quench of 2 cells with the learned potential PET-MAD, 64 runs (172 atoms): 2,113 to 5,304 s each on 4 vCPUs (AMD EPYC, Intel Xeon).", "r²SCAN relaxation, 128 runs (172 atoms): 117 to 1,075 s each on 16 vCPUs (AMD EPYC, Intel Xeon).", "HSE06 single point, 4 runs (172 atoms): 440 to 732 s each on 16 vCPUs (AMD EPYC, Intel Xeon)."]}